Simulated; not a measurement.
{"formula": "Mg3N2", "space_group": "Ia-3", "property": "effective masses", "method": {"name": "r²SCAN without spin–orbit coupling or phonons, as the bare bands' conductivity masses, averaged over each edge's carriers at 300 K", "program": "The DFT code and BoltzTraP2 26.3.1"}, "notes": ["The distance to the next band is the least at one k-point, among the states within 0.1 eV of the edge.", "Coordinates of k are in the reciprocal axes of the conventional cell.", "The remaining notes are on the crystal's structure and ground state.", "The gap in r²SCAN is typically 20 to 30% too narrow, by our tests."], "caution": "Some of these results are doubtful; see the notes after them.", "values": {"electron_mass_mₑ": 0.22, "electron_density_of_states_mass_mₑ": 0.22, "effective_density_of_conduction_states_at_300_K_per_cm3": 2.5e+18, "conduction_bottom_at": "Γ", "distance_to_the_next_conduction_band_eV": 1.06, "hole_mass_mₑ": 4.4, "hole_density_of_states_mass_mₑ": 16, "effective_density_of_valence_states_at_300_K_per_cm3": 1.6e+21, "valence_top_at": "near k = (0.29, 0, 0.25)", "distance_to_the_next_valence_band_eV": 0.0}, "structure": {"cell": {"a": 9.932}, "sites": [["Mg", "48e", 0.0978, 0.139, 0.6322], ["N", "8a", 0, 0, 0], ["N", "24d", 0.2808, 0, 0.25]], "relaxed_in": "r²SCAN", "starting_structure": "a calculated one from the Materials Project"}, "ground_state": {"method": "r²SCAN", "program": "dft", "energy_above_hull_meV_per_atom": 0, "magnetic_order": "none"}, "notes_on_the_results": {"notes": ["The valence band comes within 0.02 eV of its top at Γ too."], "on_the_method": {"known_error": "We have no test on bands as narrow as its holes', whose masses depend strongly on the functional, and whose real carriers often hop as small polarons, while in our tests the electrons' masses of 12 semiconductors were 8% off HSE06's."}}, "run_times": {"this_property": ["r²SCAN single point with band energies, 6 runs (40 atoms, 3×3×3 k-mesh): from 13 s (bands at 11 k-points) to 2.2 min (bands at 320 k-points) on 16 vCPUs, summing to 6.7 min.", "r²SCAN single point with band energies (40 atoms, 3×3×3 k-mesh, bands at 1 k-point): 9 s on 4 vCPUs (AMD EPYC).", "BoltzTraP2, band interpolation and Boltzmann transport (40 atoms, 16 bands, 400 irreducible k-points): 9 s on 4 vCPUs (AMD EPYC).", "Together these used 1.8 vCPU-hours."]}}